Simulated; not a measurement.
{"material": "HfO2 with Sr on 9.38% of the cation sites and compensating vacancies on 4.69% of the O sites, stress-free", "wanted": "its permittivity, stiffness and piezoelectric constants", "series": ["Fluorite oxides with 3 Sr on cation sites and 3 anion vacancies, in a cell of 32 formula units, stress-free: the host changes", "HfO2 with n Sr on cation sites and n anion vacancies, in a cell of 32 formula units, stress-free: the number n changes", "HfO2 with 3 X on cation sites and 3 anion vacancies, in a cell of 32 formula units, stress-free: the element X changes"], "method": "Plane-wave PAW DFT in our DFT code, at 0 K, in a neutral periodic cell of 32 formula units, Hf29Sr3O61, with a smooth cutoff centred at 570 eV (510 in HSE06). Structures were searched with the learned potential PET-MAD, and relaxed on the forces of r²SCAN+rVV10. The cations are in one fixed quasi-random arrangement. Vacancies and guest anions are on the lowest sites that a search of each stress-free phase found. The search for the tetragonal phase leans against forms in which Hf and Zr lose their eighth bond, so such a form can lie lower. The cell's edges are relaxed and its angles held, but for the monoclinic one. Values in r²SCAN, PBEsol, LDA and HSE06 are each relaxed again in that functional, on its own lattice. Gaps are between the last filled and the first empty level on four k-points that include Γ, after a search for lower electronic states. Optical permittivities and Born charges are by perturbation theory, on k-points that our DFT code refines. The ions' harmonic response, the stiffness and the Berry phases are by finite differences on the k-point (¼, ¼, ¼), and in HSE06 on those four points.", "definitions": "Permittivities are relative and at fixed strain, stiffnesses are at fixed field, and piezoelectric constants are the proper ones. All are those of one domain, with no part from moving walls, hopping defects or a change of phase. Axes 1, 2 and 3 are x, y and z, which lie along or near each cell's a, b and c. In the polar phase a is the long axis, and c points along the polarisation as counted from the fluorite structure. The tetragonal phase has a cell like the fluorite's, and its fourfold axis is that of its largest shift, which is usually a. d33f is along c, with the plane across it clamped. A mean is a third of the trace. The effective polar frequency is that at which one vibration with all the Born charges' strength would give the ions' part of the permittivity. The shifts are means along axis 3, for a field or a strain along it, and linearity is tested only there. Coordinations are Hoppe's effective ones.", "known_errors": ["Mean errors of r²SCAN+rVV10 against measurements at room temperature, with marks that were set beforehand: monoclinic and polar fluorites' static permittivity, 17% on 4 values (mark 25%); bulk yttria-stabilised zirconia's static permittivity, 21% on 4 values (mark 20%) and 44% on 1 change with doping, which misses; doped tetragonal and cubic films' static permittivity, 41% on 6 values (mark 25%), which misses; yttria-stabilised zirconia's optical permittivity, 9% on 1 value (mark 10%).", "For HfO2 and its alloys alone, the sizes were off by these amounts: static permittivity −31 to +145% (8 values).", "For ZrO2 and its alloys alone, the sizes were off by these amounts: static permittivity −11 to +27% (6 values); optical permittivity +9% (1 value).", "Laboratories differ by up to about half on these permittivities. Stiffnesses, piezoelectric constants, strained films and uncompensated vacancies weren't checked against measurements.", "Against denser k-meshes, in one or two doped cells, the semilocal permittivities, stiffnesses and e33 moved by 0.2% at most, and the shears' e by under 2%, but the one k-point splits tetragonal HfO2's two equal principal values by up to 6%.", "In 16 polar cells VASP, along our DFT code's patterns of shifts, differed on average by 2.9% in the ions' part of ε33, 3.7% in e33 and 0.6% in C33.", "In 3 doped hafnias, the standard deviation between two or three quasi-random arrangements was 0 to 2% in the monoclinic phase's mean static permittivity, 1 to 5% in the polar one's, 18 to 39% in the tetragonal one's and 7 to 43% in e33.", "In 5 doped zirconias, the standard deviation between two or three quasi-random arrangements was 0 to 1% in the monoclinic phase's mean static permittivity, 1 to 10% in the polar one's, 2 to 7% in the tetragonal one's and 3 to 32% in e33."], "doubts": ["Some of these results are doubtful; see the notes after them."], "phases": {"polar orthorhombic (Pca2₁)": {"mean_static_permittivity": {"r²SCAN+rVV10": 26.3, "r²SCAN": 26.6, "HSE06": 35.1}, "static_permittivity_11_22_33": {"r²SCAN+rVV10": [21.1, 25.5, 32.2], "r²SCAN": [21.4, 26.4, 31.9], "HSE06": [23.8, 32.8, 48.7]}, "mean_optical_permittivity": {"r²SCAN+rVV10": 4.55, "r²SCAN": 4.52, "HSE06": 4.24}, "e33_C_per_m2": {"r²SCAN+rVV10": -0.56, "r²SCAN": -0.62, "HSE06": -1.77}, "e31_C_per_m2": {"r²SCAN+rVV10": 0.72, "r²SCAN": 0.03, "HSE06": 0.82}, "e32_C_per_m2": {"r²SCAN+rVV10": -0.49, "r²SCAN": -0.57, "HSE06": 0.83}, "e15_C_per_m2": {"r²SCAN+rVV10": 0.45, "r²SCAN": 0.43, "HSE06": 0.85}, "e24_C_per_m2": {"r²SCAN+rVV10": 0.83, "r²SCAN": 0.76, "HSE06": 1.73}, "d33_pm_per_V": {"r²SCAN+rVV10": -2.0, "r²SCAN": -1.8, "HSE06": -308.9}, "d31_pm_per_V": {"r²SCAN+rVV10": 4.5, "r²SCAN": 1.6, "HSE06": 160.1}, "d32_pm_per_V": {"r²SCAN+rVV10": -2.5, "r²SCAN": -1.8, "HSE06": 200.5}, "d15_pm_per_V": {"r²SCAN+rVV10": 7.6, "r²SCAN": 8.5, "HSE06": 580.8}, "d24_pm_per_V": {"r²SCAN+rVV10": 12.5, "r²SCAN": 11.7, "HSE06": 933.3}, "d33f_pm_per_V": {"r²SCAN+rVV10": -1.88, "r²SCAN": -2.12, "HSE06": -60.09}, "C11_C22_C33_GPa": {"r²SCAN+rVV10": [303, 367, 334], "r²SCAN": [293, 356, 326], "HSE06": [279, 348, 318]}, "C23_C13_C12_GPa": {"r²SCAN+rVV10": [132, 89, 132], "r²SCAN": [121, 78, 120], "HSE06": [127, 76, 106]}, "C44_C55_C66_GPa": {"r²SCAN+rVV10": [72, 64, 86], "r²SCAN": [70, 55, 84], "HSE06": [50, 27, 76]}, "Hill_bulk_and_shear_moduli_GPa": {"r²SCAN+rVV10": [188, 85], "r²SCAN": [177, 82], "HSE06": [169, 40]}, "gap_eV": {"r²SCAN+rVV10": 4.4, "r²SCAN": 4.47, "HSE06": 5.58}, "lattice_constants_A": {"r²SCAN+rVV10": [5.219, 5.099, 5.124], "r²SCAN": [5.24, 5.11, 5.142], "HSE06": [5.239, 5.112, 5.145]}, "no_value": {"PBEsol": "It relaxed to a structure nearer to the cubic phase. It ended 0.37 Å rms from the pure cubic phase, with 5 atoms over 0.7 Å from its sites, and 15% of the way to the polar phase.", "LDA": "It relaxed to a structure nearer to the cubic phase. It ended 0.30 Å rms from the pure cubic phase, with 4 atoms over 0.7 Å from its sites, and 16% of the way to the polar phase."}, "what_explains_them_in_r²SCAN+rVV10": {"volume_per_cation_site_A3": 34.09, "density_g_per_cm3": 9.766, "by_element": {"Sr": {"coordination": 7.0, "bond_A": 2.459, "bader_charge_e": 1.6, "mean_born_charge_e": 2.59, "shift_against_O_pm_per_MV_per_cm": 1.53, "shift_against_O_pm_per_percent_of_strain": -1.32}, "Hf": {"coordination": 6.3, "bond_A": 2.118, "bader_charge_e": 2.72, "mean_born_charge_e": 5.14, "shift_against_O_pm_per_MV_per_cm": 1.4, "shift_against_O_pm_per_percent_of_strain": -0.47}, "O": {"coordination": 3.2, "bond_A": 2.126, "bader_charge_e": -1.37, "mean_born_charge_e": -2.57}}, "largest_shear_stress_that_the_held_shape_leaves_GPa": 1.6, "anions'_mean_polar_shift_A": 0.202, "vacancies'_and_guest_anions'_sites": [{"what": "anion vacancy", "bonded_sites": ["Hf", "Hf", "Hf", "Hf"], "nearest_dopant_A": 4.1, "nearest_vacancy_A": 5.3}, {"what": "anion vacancy", "bonded_sites": ["Hf", "Hf", "Hf"], "nearest_dopant_A": 3.6, "nearest_vacancy_A": 5.8}, {"what": "anion vacancy", "bonded_sites": ["Hf", "Hf", "Hf"], "nearest_dopant_A": 3.7, "nearest_vacancy_A": 5.3}], "effective_polar_frequency_per_cm": 258, "ions'_part_of_the_permittivity_33": {"linear": 27.7, "between fields of ±1 MV/cm": 30.1}, "with_the_ions_clamped": {"e33_C_per_m2": 0.4, "C33_GPa": 435}, "ions'_part_of_e33_C_per_m2": {"linear": -0.96, "between strains of ±0.5%": -0.97}}}, "tetragonal (P4₂/nmc)": {"mean_static_permittivity": {"r²SCAN+rVV10": 26.4, "r²SCAN": 29.0, "PBEsol": 28.0, "LDA": 25.8, "HSE06": 27.0}, "static_permittivity's_principal_values": {"r²SCAN+rVV10": [22.9, 26.2, 30.1], "r²SCAN": [23.0, 27.5, 36.5], "PBEsol": [24.2, 28.0, 31.8], "LDA": [23.0, 25.5, 28.9], "HSE06": [22.2, 26.2, 32.5]}, "mean_optical_permittivity": {"r²SCAN+rVV10": 4.58, "r²SCAN": 4.55, "PBEsol": 4.96, "LDA": 4.98, "HSE06": 4.28}, "Hill_bulk_and_shear_moduli_GPa": {"r²SCAN+rVV10": [210, 81]}, "gap_eV": {"r²SCAN+rVV10": 4.72, "r²SCAN": 4.69, "PBEsol": 4.17, "LDA": 4.14, "HSE06": 5.84}, "lattice_constants_A": {"r²SCAN+rVV10": [5.101, 5.125, 5.152], "r²SCAN": [5.12, 5.132, 5.173], "PBEsol": [5.097, 5.122, 5.15], "LDA": [5.053, 5.078, 5.101], "HSE06": [5.12, 5.132, 5.17]}, "share_of_Hf_and_Zr_with_eight_bonds_of_those_that_vacancies_allow": {"r²SCAN+rVV10": 0.33, "r²SCAN": 0.28, "PBEsol": 0.33, "LDA": 0.33, "HSE06": 0.28}, "what_explains_them_in_r²SCAN+rVV10": {"volume_per_cation_site_A3": 33.67, "density_g_per_cm3": 9.886, "by_element": {"Sr": {"coordination": 6.9, "bond_A": 2.45, "bader_charge_e": 1.59, "mean_born_charge_e": 2.59, "shift_against_O_pm_per_MV_per_cm": 0.74}, "Hf": {"coordination": 6.6, "bond_A": 2.133, "bader_charge_e": 2.72, "mean_born_charge_e": 5.15, "shift_against_O_pm_per_MV_per_cm": 0.79}, "O": {"coordination": 3.4, "bond_A": 2.146, "bader_charge_e": -1.37, "mean_born_charge_e": -2.58}}, "largest_shear_stress_that_the_held_shape_leaves_GPa": 1.1, "anions'_mean_tetragonal_shift_along_a_b_c_A": [0.08, 0.07, 0.18], "vacancies'_and_guest_anions'_sites": [{"what": "anion vacancy", "bonded_sites": ["Hf", "Hf", "Hf", "Sr"], "nearest_dopant_A": 2.1, "nearest_vacancy_A": 3.3}, {"what": "anion vacancy", "bonded_sites": ["Hf", "Hf", "Sr", "Sr"], "nearest_dopant_A": 2.1, "nearest_vacancy_A": 3.3}, {"what": "anion vacancy", "bonded_sites": ["Hf", "Hf", "Hf", "Sr"], "nearest_dopant_A": 2.1, "nearest_vacancy_A": 3.3}], "effective_polar_frequency_per_cm": 257, "ions'_part_of_the_permittivity_33": {"linear": 19.2, "between fields of ±1 MV/cm": 19.3}}}, "monoclinic (P2₁/c)": {"mean_static_permittivity": {"r²SCAN+rVV10": 17.3, "r²SCAN": 17.7, "PBEsol": 18.1, "LDA": 17.2, "HSE06": 17.1}, "static_permittivity's_principal_values": {"r²SCAN+rVV10": [14.9, 17.8, 19.1], "r²SCAN": [15.3, 18.3, 19.6], "PBEsol": [15.7, 18.7, 19.9], "LDA": [14.9, 17.8, 18.9], "HSE06": [15.0, 17.5, 18.9]}, "mean_optical_permittivity": {"r²SCAN+rVV10": 4.4, "r²SCAN": 4.37, "PBEsol": 4.76, "LDA": 4.79, "HSE06": 4.11}, "Hill_bulk_and_shear_moduli_GPa": {"r²SCAN+rVV10": [200, 85]}, "gap_eV": {"r²SCAN+rVV10": 4.06, "r²SCAN": 4.15, "PBEsol": 3.67, "LDA": 3.59, "HSE06": 5.29}, "lattice_constants_A": {"r²SCAN+rVV10": [5.324, 5.156, 5.184], "r²SCAN": [5.342, 5.172, 5.195], "PBEsol": [5.32, 5.156, 5.187], "LDA": [5.27, 5.111, 5.146], "HSE06": [5.343, 5.181, 5.192]}, "what_explains_them_in_r²SCAN+rVV10": {"angles_deg": [90.0, 90.0, 98.5], "volume_per_cation_site_A3": 35.19, "density_g_per_cm3": 9.46, "by_element": {"Sr": {"coordination": 6.4, "bond_A": 2.422, "bader_charge_e": 1.59, "mean_born_charge_e": 2.58, "shift_against_O_pm_per_MV_per_cm": 0.59}, "Hf": {"coordination": 6.4, "bond_A": 2.117, "bader_charge_e": 2.71, "mean_born_charge_e": 5.05, "shift_against_O_pm_per_MV_per_cm": 0.55}, "O": {"coordination": 3.3, "bond_A": 2.126, "bader_charge_e": -1.37, "mean_born_charge_e": -2.53}}, "largest_shear_stress_that_the_held_shape_leaves_GPa": 0.5, "vacancies'_and_guest_anions'_sites": [{"what": "anion vacancy", "bonded_sites": ["Hf", "Hf", "Sr"], "nearest_dopant_A": 2.1, "nearest_vacancy_A": 2.9}, {"what": "anion vacancy", "bonded_sites": ["Hf", "Hf", "Sr"], "nearest_dopant_A": 2.0, "nearest_vacancy_A": 2.9}, {"what": "anion vacancy", "bonded_sites": ["Hf", "Hf", "Hf"], "nearest_dopant_A": 3.6, "nearest_vacancy_A": 5.5}], "effective_polar_frequency_per_cm": 328, "ions'_part_of_the_permittivity_33": {"linear": 13.5, "between fields of ±1 MV/cm": 13.5}}}}, "changes": {"from": "HfO2, stress-free", "the polar phase's mean static permittivity": {"r²SCAN+rVV10": 5.4, "r²SCAN": 5.0, "HSE06": 14.3, "methods_agree_on_the_sign": "yes"}, "the polar phase's e33, in C/m²": {"r²SCAN+rVV10": 0.84, "r²SCAN": 0.65, "HSE06": -0.47, "methods_agree_on_the_sign": "no"}, "the polar phase's d33 with its plane clamped, in pm/V": {"r²SCAN+rVV10": 1.54, "r²SCAN": 0.98, "HSE06": -56.98, "methods_agree_on_the_sign": "no"}, "the tetragonal phase's mean static permittivity": {"r²SCAN+rVV10": -53.2, "r²SCAN": -93.1, "PBEsol": -57.4, "LDA": -30.4, "HSE06": -54.3, "methods_agree_on_the_sign": "yes"}, "the monoclinic phase's mean static permittivity": {"r²SCAN+rVV10": 0.0, "r²SCAN": 0.1, "PBEsol": -0.1, "LDA": -0.3, "HSE06": 0.1, "methods_agree_on_the_sign": "too close to tell"}}, "r²SCAN+rVV10_structure_of_the_polar_phase": {"cell_A": [[10.437, 0.0, 0.0], [0.0, 10.197, 0.0], [0.0, 0.0, 10.248]], "fractional_positions": {"Sr": "0.9952 0.0140 0.0013; 0.7454 0.4812 0.7344; 0.5037 0.4996 0.5041", "Hf": "0.9847 0.9915 0.5072; 0.0092 0.7625 0.7553; 0.0162 0.7586 0.2445; 0.9840 0.5067 0.9809; 0.9885 0.4949 0.4867; 0.0097 0.2610 0.7478; 0.0452 0.2427 0.2653; 0.7613 0.9888 0.7503; 0.7689 0.9902 0.2538; 0.7379 0.7531 0.0037; 0.7426 0.7500 0.4883; 0.7624 0.4986 0.2553; 0.7159 0.2485 0.9933; 0.7586 0.2488 0.4785; 0.5032 0.9916 0.9942; 0.4716 0.9750 0.4982; 0.5187 0.7598 0.7614; 0.5118 0.7653 0.2456; 0.4852 0.4952 0.9995; 0.4875 0.2467 0.7604; 0.5137 0.2562 0.2608; 0.2592 0.9889 0.7599; 0.2528 0.9889 0.2618; 0.2346 0.7557 0.9959; 0.2237 0.7536 0.5057; 0.2628 0.4998 0.7472; 0.2730 0.4943 0.2525; 0.2286 0.2727 0.9904; 0.2436 0.2659 0.5166", "O": "0.8636 0.8535 0.8705; 0.8689 0.8475 0.6254; 0.8708 0.8603 0.3769; 0.8775 0.8502 0.1336; 0.9308 0.5951 0.8180; 0.8040 0.5658 0.5155; 0.9361 0.5899 0.3085; 0.8192 0.5746 0.0746; 0.8689 0.3478 0.9145; 0.8961 0.3460 0.6010; 0.8813 0.3495 0.3368; 0.8957 0.1150 0.8086; 0.8163 0.0812 0.5683; 0.9309 0.0968 0.3388; 0.8209 0.1320 0.1115; 0.6227 0.8863 0.8822; 0.6002 0.9499 0.6411; 0.6139 0.8837 0.3826; 0.6405 0.8958 0.1276; 0.6657 0.6574 0.8476; 0.5908 0.6947 0.5941; 0.6751 0.6606 0.3155; 0.5618 0.6642 0.0767; 0.5915 0.3722 0.8758; 0.6239 0.2845 0.6163; 0.6372 0.3788 0.3646; 0.6409 0.3905 0.1208; 0.6401 0.1269 0.8526; 0.6629 0.1346 0.3456; 0.5538 0.1518 0.0944; 0.3731 0.8637 0.8770; 0.3650 0.8583 0.6275; 0.3616 0.8481 0.3787; 0.3898 0.8921 0.1276; 0.4266 0.5971 0.8271; 0.3081 0.6016 0.5828; 0.4267 0.5964 0.3004; 0.3111 0.5862 0.0692; 0.3566 0.3693 0.8778; 0.3752 0.3579 0.6402; 0.3658 0.3488 0.3734; 0.3800 0.3525 0.1241; 0.3846 0.1137 0.8831; 0.3601 0.1126 0.6126; 0.4179 0.0911 0.3336; 0.1281 0.8852 0.8703; 0.1243 0.8946 0.6276; 0.1126 0.8908 0.3765; 0.1504 0.8731 0.1352; 0.1732 0.6556 0.8283; 0.0519 0.6604 0.5735; 0.1763 0.6483 0.3330; 0.0667 0.6613 0.0692; 0.1158 0.3953 0.8693; 0.1324 0.3986 0.6226; 0.1270 0.3854 0.3764; 0.1001 0.3789 0.1171; 0.1511 0.1507 0.8495; 0.0840 0.1486 0.5989; 0.1757 0.1391 0.3727; 0.1717 0.1345 0.1298"}}, "notes_on_the_results": {"doubts": ["In every method the polar cell lies 27 to 31% of the way from the pure phase to the tetragonal phase, so its piezoelectric constants can be far from an undistorted one's.", "The polar phase's softest strain has a modulus of 60 GPa in r²SCAN+rVV10, 52 GPa in r²SCAN and 2 GPa in HSE06, so the constants d that involve it are uncertain.", "The methods disagree widely on the polar phase's e33, in C/m²: from -1.77 to -0.56.", "In every method the tetragonal cell has distorted with the cell's own period, and only 28 to 33% of the Hf and Zr that could have eight bonds keep them. That can halve its permittivity."]}, "run_times": ["one phase's search with PET-MAD, and its r²SCAN+rVV10 relaxations in our DFT code, 3 runs (93 atoms): 1,643 to 4,381 s each on 4 vCPUs (AMD EPYC).", "one phase's search with PET-MAD, and its r²SCAN+rVV10 relaxations in our DFT code, 3 runs (93 atoms): 3,933 to 6,166 s each on 8 vCPUs (AMD EPYC).", "r²SCAN+rVV10 relaxations and responses to fields and strains, for 3 phases, in our DFT code (93 atoms): 2,881 s on 16 vCPUs (AMD EPYC).", "the phases relaxed again in r²SCAN, in our DFT code, with steps from PET-MAD (93 atoms): 193 s on 8 vCPUs (AMD EPYC).", "r²SCAN relaxations and responses to fields and strains, for 3 phases, in our DFT code (93 atoms): 1,441 s on 16 vCPUs (AMD EPYC).", "the phases relaxed again in PBEsol, in our DFT code, with steps from PET-MAD (93 atoms): 213 s on 8 vCPUs (AMD EPYC).", "PBEsol relaxations and responses to fields and strains, for 2 phases, in our DFT code (93 atoms): 599 s on 16 vCPUs (AMD EPYC).", "the phases relaxed again in LDA, in our DFT code, with steps from PET-MAD (93 atoms): 187 s on 8 vCPUs (AMD EPYC).", "LDA relaxations and responses to fields and strains, for 2 phases, in our DFT code (93 atoms): 449 s on 16 vCPUs (AMD EPYC).", "HSE06 relaxations and responses to fields and strains, for 3 phases, in our DFT code (93 atoms): 518 s on one H200."]}